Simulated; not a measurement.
{"formula": "Na2AgF4", "space_group": "P2_1/c", "property": "altermagnetism and spin splitting", "method": {"name": "r²SCAN", "program": "dft", "known_error": "Its classing of a given order agreed with a second analysis for all 137 antiferromagnets in our tests, so it is as sure as the calculated order and structure."}, "notes": ["These values belong to the calculated collinear order, which may well not be the real one, and another order would have others.", "The remaining notes are on the crystal's structure and ground state.", "r²SCAN can choose the wrong magnetic order, or give one to a crystal that really has none."], "caution": "The crystal's structure or ground state is in some doubt; see the notes after the results.", "structure": {"cell": {"a": 3.305, "b": 10.306, "c": 6.121, "beta": 114.6}, "sites": [["Na", "4e", 0.257, 0.1496, 0.5343], ["Ag", "2a", 0, 0, 0], ["F", "4e", 0.0243, 0.6716, 0.6857], ["F", "4e", 0.4277, 0.5607, 0.2053]], "relaxed_in": "r²SCAN", "starting_structure": "a calculated one from the Materials Project"}, "values": {"is_altermagnet": false, "largest_spin_moment_within_a_sphere_μB": 0.56, "best_other_order_less_best_altermagnet_meV_per_magnetic_atom": -1.1}, "ground_state": {"method": "r²SCAN", "program": "dft", "energy_above_hull_meV_per_atom": 0, "magnetic_order": "antiferromagnetic"}, "notes_on_the_results": {"notes": ["In the calculated order, spins are opposed in all of the Ag–Ag pairs at 3.31 Å. The real crystal's pattern can be another.", "It isn't an altermagnet, since a translation takes one spin's atoms to the other's, which makes the two spins' bands the same at every k-point. Of the orders that were searched, the best altermagnet lies 1.1 meV per Ag higher. That compares the best order of each sort on the structure and k-points of the search's rougher runs, and so leaves out what each gains by relaxing.", "The remaining notes are on the crystal's structure and ground state.", "Without a U, the gap in r²SCAN of a compound with moments on an open d shell can be several times too narrow."]}}